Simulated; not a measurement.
{"formula": "Y2Re3Al", "space_group": "P6_3/mmc", "property": "Bader charges", "method": {"name": "r²SCAN, with Bader's analysis of the density", "program": "our DFT code", "known_error": "In our tests on over 100 crystals, our DFT code's and VASP's mean charges of an element differed by 0.01 e in the median, and by about 0.3 e at most, in perchlorates, where our DFT code's match a calculation with all the electrons."}, "notes": ["A Bader charge is not an oxidation state: in a salt it's usually smaller, and in an alloy it also counts how the atoms share the space.", "Our own script averages the atoms' charges, and gives any maximum of the density on a bond between two like atoms of a non-metal or metalloid to those atoms.", "Electrons between the atoms, as in an electride, count as an atom's unless the density has a maximum there.", "The values leave out spin–orbit coupling."], "values": {"mean_charges_e": {"Y": 1.55, "Re": -1.44, "Al": 1.2}, "mean_basin_volumes_Å3": {"Y": 14.5, "Re": 24.2, "Al": 10.0}}, "structure": {"cell": {"a": 5.34, "c": 9.042}, "sites": [["Y", "4f", "1/3", "2/3", 0.067], ["Re", "6h", 0.8297, 0.6594, 0.25], ["Al", "2a", 0, 0, 0]], "relaxed_in": "r²SCAN", "starting_structure": "a calculated one, made by putting other elements into a structure from the Materials Project or the Crystallography Open Database and relaxing it with the learned potential PET-OMat"}, "ground_state": {"method": "r²SCAN", "program": "our DFT code", "energy_above_hull_meV_per_atom": 0, "magnetic_order": "none"}, "run_times": {"this_property": ["Our DFT code, r²SCAN single point with Bader charges (12 atoms, 486 k-points): 44 s on 4 vCPUs (Intel Xeon)."]}}